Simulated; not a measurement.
{"material": "amorphous SiO₂/largely crystalline HfO₂ with an oxide layer of 50% Sc and 50% W", "family": "dipole layers between amorphous silica and largely crystalline hafnia", "design": {"dopant": "W", "codopant": "Sc", "share": 50}, "added_cations_1e14_per_cm2": {"Sc": 3.63, "W": 3.63}, "method": "Learned potentials made this structure. NEP89 quenched the two films, and PET-MAD relaxed them, and then, with every mass set to 25 u, melted the middle of the stack at 5000 K, held it at 3200 K for 4.5 ps, cooled it to 1400 K in 9 ps and then to 100 K, and relaxed it. r²SCAN at 500 eV (PAW, Γ point, dipole correction) then relaxed it for up to 12 steps, towards 0.12 eV/Å. Atoms tagged 0 stayed where the potentials put them, and those tagged 2 moved as one body. The undoped stacks' and crystalline oxides' values were calculated beforehand in the DFT code, with the same PAW files. A threshold shift is the vacuum step of a blank, which is the same stack with a layer of HfO₂, less this stack's.", "check_against_measurements": "This method missed its check: for six elements, differences between mean shifts were 0.32 V off, where 0.25 was allowed and predicting no change gives 0.44. That supports a large change's direction, and not its size. The other quantities are unchecked. Measured with Sc alone, in other stacks: −0.05 V for a whole film of its oxide, with fixed charge taken out (Adachi et al., ECS Transactions 11(4), 157, 2007). No measured shift was compared for W.", "limits": "There is no silicon channel, gate metal or fixed charge, and the layer was put at the interface by hand. The potentials have no explicit long-range electrostatics. PET-MAD's energies favour large dipoles more than r²SCAN's do, so it probably exaggerates differences between layers. The slab's free faces can set its gap. The melt's height is fixed by an assumed volume for each oxide, which the added thickness mostly repeats.", "note": "This is one small glass. Its step scatters from glass to glass by 0.6 to 1.2 V, depending on the layer, so only the mean of many is a prediction. A state's shares are as the DFT code divides it among the atoms, and another division would give other shares.", "zero_of_the_shifts": "The blank only adds HfO₂ to HfO₂, which should shift nothing, yet its vacuum step lies 0.26 ± 0.05 V from that of the stack with no layer, for an unknown cause. So the zero of these shifts is unsure by about that much, and those from the blank were mostly more negative than the measured ones. This layer's mean shift is negative from the blank and positive from the stack with no layer, so the calculation doesn't show which way it moves a threshold.", "threshold_shift_of_all_cells_V": {"mean": -0.121, "standard_error": 0.074, "cells": 128, "mean_from_the_stack_with_no_layer": 0.144}, "r2SCAN": {"vacuum_step_hafnia_less_silica_eV": -2.128, "slab_gap_eV": 3.346, "highest_filled_state_shares": {"O": 0.94, "Si": 0.01, "Hf": 0.03, "Sc": 0.02, "W": 0.0}, "lowest_empty_state_shares": {"O": 0.35, "Si": 0.0, "Hf": 0.07, "Sc": 0.07, "W": 0.51}, "threshold_shift_V": 1.038, "largest_force_left_eV_per_angstrom": 0.085, "dopants": {"Sc": {"effective_coordination_number": 5.14, "oxygen_bond_angstrom": 2.119, "share_of_its_oxygens_on_Si": 0.35, "share_of_its_oxygens_on_Hf": 0.53}, "W": {"effective_coordination_number": 4.45, "oxygen_bond_angstrom": 1.827, "share_of_its_oxygens_on_Si": 0.05, "share_of_its_oxygens_on_Hf": 0.68}}, "Si_O_Si_bridges": 44, "oxygens_on_one_Si": 8, "O_O_bonds": 0}, "structure_from_the_learned_potentials": {"cell_angstrom": [10.5, 10.5, 30.0], "elements": "O O O Si O O Si Si O O O O O O Si O O Si Si O O O Si O O Si Si Si Si O O O Si Si O O O O O O O O O Si O Si O O O O O O Si Si Si O Si O Si O Si O O Si O Si Si O O O O O O O Hf Hf O O O Hf O O O Hf O Hf Hf O O O O Hf O Hf O O Hf O Hf O Hf O O Hf O Hf O O O O O O Hf O O O O Hf Hf Hf O O O O O Hf O Hf O O O Hf Hf Hf O O Hf O Hf O O O O O Sc O O Sc O O Sc W O O O W O W O O O O O O W O O Sc O O", "tags": "01010100010011000111100111110000001010000111001100110011100000001111001121211112211112222111111121111222212212222111221122211112121121122122112111111111111111111111111111", "positions_angstrom": [[1.491, 1.993, 8.951], [2.599, 3.8, 10.678], [9.067, 2.102, 5.445], [4.787, 1.289, 11.577], [9.126, 8.83, 7.603], [2.749, 7.941, 10.351], [10.117, 4.784, 8.327], [3.852, 3.66, 6.614], [1.049, 8.034, 7.669], [5.419, 8.403, 10.128], [8.272, 7.332, 5.602], [5.706, 0.946, 8.172], [7.174, 2.228, 9.821], [0.318, 10.11, 9.158], [5.2, 6.271, 7.229], [8.322, 10.027, 5.407], [3.523, 3.583, 8.174], [0.72, 0.949, 9.91], [1.947, 7.984, 11.795], [0.372, 8.512, 11.902], [7.995, 8.72, 11.618], [2.605, 4.09, 5.702], [10.39, 8.672, 8.605], [1.624, 0.574, 11.18], [9.118, 6.612, 12.497], [6.923, 3.214, 11.074], [6.593, 9.255, 10.874], [9.856, 3.305, 10.955], [1.323, 4.971, 6.076], [8.034, 4.657, 5.799], [4.728, 7.453, 6.223], [4.507, 6.543, 8.676], [7.152, 0.854, 8.923], [3.943, 8.838, 6.519], [3.635, 1.108, 12.722], [4.949, 4.838, 6.524], [9.994, 4.531, 9.895], [9.481, 3.463, 7.623], [6.614, 1.457, 5.726], [8.233, 0.871, 7.704], [0.058, 4.29, 5.337], [7.396, 10.006, 9.683], [1.983, 6.499, 12.361], [4.048, 7.959, 9.361], [1.112, 4.947, 7.704], [1.286, 8.006, 6.057], [9.928, 1.794, 10.411], [4.034, 1.716, 10.175], [4.82, 10.1, 6.092], [6.773, 6.34, 7.49], [0.353, 3.708, 12.143], [9.8, 7.729, 9.84], [9.26, 3.594, 6.006], [5.319, 1.043, 6.582], [2.926, 2.779, 9.477], [1.131, 0.545, 13.725], [5.946, 5.59, 12.14], [9.29, 6.03, 7.687], [9.034, 8.709, 5.978], [0.013, 8.662, 5.329], [8.076, 6.075, 6.606], [2.578, 8.879, 5.668], [1.52, 6.485, 5.579], [8.101, 0.973, 6.081], [5.728, 10.446, 11.609], [2.284, 0.219, 12.601], [9.417, 7.866, 11.449], [2.696, 9.152, 12.662], [3.565, 8.89, 8.098], [4.25, 2.17, 6.186], [6.396, 4.74, 10.802], [6.202, 7.157, 12.386], [6.858, 5.358, 23.965], [6.538, 2.506, 18.551], [4.146, 5.595, 24.065], [2.906, 8.61, 20.046], [8.738, 8.775, 18.897], [4.155, 1.725, 17.59], [8.922, 5.828, 15.408], [4.263, 1.692, 24.104], [8.17, 0.243, 24.107], [9.397, 1.088, 19.122], [2.28, 6.256, 16.075], [6.9, 8.768, 19.851], [1.329, 4.212, 17.833], [6.928, 7.285, 23.278], [1.364, 3.551, 22.496], [5.224, 7.308, 24.498], [10.444, 3.475, 24.084], [2.76, 7.142, 18.532], [0.85, 4.77, 14.266], [2.298, 4.578, 12.505], [7.51, 7.866, 16.055], [10.486, 9.893, 18.76], [8.135, 1.534, 21.84], [0.425, 8.224, 17.639], [9.52, 9.066, 23.9], [8.425, 5.532, 17.93], [5.286, 5.927, 20.152], [2.595, 10.147, 15.87], [7.779, 1.888, 19.89], [7.987, 8.043, 24.671], [8.273, 6.168, 22.134], [9.136, 5.095, 23.658], [5.653, 1.942, 22.671], [0.25, 2.853, 18.961], [2.677, 2.102, 23.023], [4.856, 5.382, 22.25], [6.636, 3.913, 16.294], [2.292, 5.008, 23.502], [2.941, 10.484, 24.264], [8.445, 8.999, 22.189], [6.348, 3.864, 22.516], [9.422, 3.166, 17.381], [3.288, 9.537, 21.889], [1.502, 3.743, 20.423], [10.219, 6.755, 24.144], [4.136, 8.922, 23.734], [2.295, 8.082, 16.709], [5.082, 3.618, 17.87], [4.593, 3.642, 24.579], [5.454, 0.003, 24.224], [7.981, 3.282, 23.563], [1.356, 1.195, 18.562], [6.699, 4.28, 20.644], [8.805, 5.494, 20.231], [2.29, 6.797, 20.992], [9.348, 1.787, 23.441], [6.908, 4.991, 13.395], [0.168, 0.337, 24.052], [6.653, 0.164, 20.415], [2.068, 4.327, 15.777], [6.79, 0.102, 22.599], [1.881, 5.521, 19.317], [10.372, 0.05, 16.564], [2.839, 7.335, 23.96], [1.65, 0.206, 22.531], [0.844, 8.35, 15.069], [1.256, 6.813, 22.753], [5.761, 8.756, 22.331], [0.362, 1.768, 21.956], [10.493, 5.153, 22.073], [0.798, 8.782, 22.867], [1.904, 2.205, 16.189], [7.433, 6.985, 13.962], [6.171, 8.704, 18.045], [10.485, 6.155, 19.48], [5.074, 4.481, 14.518], [8.872, 3.366, 14.835], [4.459, 5.161, 12.599], [9.14, 7.307, 17.333], [2.623, 0.901, 17.171], [8.419, 3.427, 11.742], [4.852, 7.868, 20.141], [4.01, 4.565, 19.355], [0.134, 9.957, 14.886], [7.157, 6.752, 20.034], [5.813, 7.388, 16.762], [9.076, 9.617, 14.23], [2.825, 9.689, 18.297], [5.6, 5.994, 17.955], [4.342, 8.222, 16.266], [3.174, 3.752, 14.104], [5.75, 6.33, 15.203], [8.42, 4.238, 16.341], [9.146, 3.519, 20.062], [4.082, 4.196, 16.296], [9.564, 4.742, 13.481], [5.812, 2.495, 12.042], [1.103, 9.667, 20.396]]}, "structure_after_r2SCAN": {"cell_angstrom": [10.5, 10.5, 30.0], "elements": "O O O Si O O Si Si O O O O O O Si O O Si Si O O O Si O O Si Si Si Si O O O Si Si O O O O O O O O O Si O Si O O O O O O Si Si Si O Si O Si O Si O O Si O Si Si O O O O O O O Hf Hf O O O Hf O O O Hf O Hf Hf O O O O Hf O Hf O O Hf O Hf O Hf O O Hf O Hf O O O O O O Hf O O O O Hf Hf Hf O O O O O Hf O Hf O O O Hf Hf Hf O O Hf O Hf O O O O O Sc O O Sc O O Sc W O O O W O W O O O O O O W O O Sc O O", "tags": "01010100010011000111100111110000001010000111001100110011100000001111001121211112211112222111111121111222212212222111221122211112121121122122112111111111111111111111111111", "positions_angstrom": [[1.491, 1.993, 8.951], [2.558, 3.802, 10.658], [9.067, 2.102, 5.445], [4.791, 1.304, 11.548], [9.126, 8.83, 7.603], [2.741, 7.972, 10.351], [10.117, 4.784, 8.327], [3.852, 3.66, 6.614], [1.049, 8.034, 7.669], [5.409, 8.412, 10.119], [8.272, 7.332, 5.602], [5.706, 0.946, 8.172], [7.177, 2.236, 9.803], [0.31, 10.113, 9.148], [5.2, 6.271, 7.229], [8.322, 10.027, 5.407], [3.523, 3.583, 8.174], [0.715, 0.949, 9.897], [1.919, 8.02, 11.784], [0.339, 8.53, 11.893], [7.971, 8.725, 11.626], [2.605, 4.09, 5.702], [10.39, 8.672, 8.605], [1.656, 0.56, 11.133], [9.07, 6.606, 12.468], [6.904, 3.221, 11.048], [6.584, 9.26, 10.861], [9.84, 3.295, 10.945], [1.323, 4.971, 6.076], [8.034, 4.657, 5.799], [4.728, 7.453, 6.223], [4.507, 6.543, 8.676], [7.152, 0.854, 8.923], [3.943, 8.838, 6.519], [3.655, 1.127, 12.703], [4.949, 4.838, 6.524], [9.992, 4.524, 9.895], [9.481, 3.463, 7.623], [6.614, 1.457, 5.726], [8.233, 0.871, 7.704], [0.058, 4.29, 5.337], [7.4, 10.005, 9.678], [1.96, 6.536, 12.344], [4.04, 7.962, 9.358], [1.112, 4.947, 7.704], [1.286, 8.006, 6.057], [9.922, 1.778, 10.422], [4.035, 1.738, 10.157], [4.82, 10.1, 6.092], [6.773, 6.34, 7.49], [0.317, 3.688, 12.148], [9.791, 7.728, 9.836], [9.26, 3.594, 6.006], [5.319, 1.043, 6.582], [2.915, 2.785, 9.466], [1.166, 0.688, 13.654], [5.88, 5.565, 12.11], [9.29, 6.03, 7.687], [9.034, 8.709, 5.978], [0.013, 8.662, 5.329], [8.076, 6.075, 6.606], [2.578, 8.879, 5.668], [1.52, 6.485, 5.579], [8.101, 0.973, 6.081], [5.721, 10.46, 11.583], [2.303, 0.252, 12.564], [9.391, 7.862, 11.441], [2.667, 9.178, 12.669], [3.565, 8.89, 8.098], [4.25, 2.17, 6.186], [6.358, 4.734, 10.77], [6.145, 7.127, 12.363], [6.579, 5.429, 23.886], [6.329, 2.56, 18.516], [3.867, 5.666, 23.986], [2.681, 8.67, 20.005], [8.621, 8.854, 18.887], [3.889, 1.804, 17.599], [8.726, 5.787, 15.338], [3.983, 1.764, 24.025], [7.891, 0.315, 24.028], [9.246, 1.094, 19.05], [2.131, 6.332, 16.02], [6.791, 8.824, 19.801], [1.068, 4.329, 17.751], [6.648, 7.357, 23.199], [1.085, 3.622, 22.416], [4.945, 7.379, 24.419], [10.164, 3.547, 24.005], [2.526, 7.226, 18.465], [0.719, 4.86, 14.218], [2.225, 4.608, 12.458], [7.358, 7.867, 16.003], [10.429, 9.969, 18.685], [7.855, 1.607, 21.762], [0.195, 8.258, 17.491], [9.241, 9.137, 23.821], [8.178, 5.495, 17.863], [5.046, 6.018, 20.065], [2.544, 10.264, 15.814], [7.604, 1.872, 19.785], [7.707, 8.115, 24.592], [7.994, 6.239, 22.055], [8.857, 5.166, 23.579], [5.374, 2.013, 22.592], [0.032, 2.926, 18.902], [2.397, 2.173, 22.944], [4.577, 5.454, 22.171], [6.42, 3.888, 16.203], [2.013, 5.079, 23.423], [2.662, 10.556, 24.185], [8.166, 9.07, 22.11], [6.069, 3.935, 22.437], [9.181, 3.139, 17.346], [3.046, 9.619, 21.827], [1.244, 3.882, 20.36], [9.94, 6.826, 24.065], [3.856, 8.993, 23.655], [2.114, 8.157, 16.61], [4.88, 3.687, 17.845], [4.314, 3.714, 24.5], [5.175, 0.074, 24.145], [7.702, 3.354, 23.484], [1.26, 1.371, 18.654], [6.437, 4.384, 20.574], [8.54, 5.506, 20.171], [1.992, 6.914, 20.908], [9.068, 1.858, 23.362], [6.818, 4.962, 13.376], [-0.111, 0.409, 23.973], [6.42, 0.206, 20.335], [1.902, 4.407, 15.723], [6.511, 0.174, 22.52], [1.622, 5.613, 19.218], [10.584, 0.245, 16.629], [2.56, 7.407, 23.881], [1.37, 0.277, 22.452], [0.725, 8.522, 14.938], [0.976, 6.884, 22.674], [5.481, 8.828, 22.252], [0.08, 1.853, 21.879], [10.201, 5.226, 21.986], [0.518, 8.853, 22.788], [1.67, 2.317, 16.148], [7.319, 6.929, 13.986], [6.061, 8.7, 17.999], [10.18, 6.25, 19.349], [4.946, 4.466, 14.503], [8.731, 3.336, 14.797], [4.392, 5.128, 12.554], [8.96, 7.333, 17.442], [2.366, 1.004, 17.121], [8.394, 3.441, 11.717], [4.613, 7.953, 20.056], [3.75, 4.664, 19.288], [0.171, 10.192, 14.882], [6.939, 6.815, 19.94], [5.653, 7.418, 16.703], [9.061, 10.082, 14.321], [2.33, 9.724, 18.226], [5.4, 6.019, 17.897], [4.181, 8.28, 16.248], [3.037, 3.78, 14.073], [5.575, 6.35, 15.148], [8.212, 4.218, 16.274], [8.903, 3.538, 20.018], [3.899, 4.237, 16.265], [9.444, 4.724, 13.445], [5.816, 2.496, 12.024], [0.899, 9.78, 20.409]]}, "run_times": ["melt and quench of 2 cells with the learned potential PET-MAD, 64 runs (170 atoms): 4,254 to 5,451 s each on 4 vCPUs (AMD EPYC).", "r²SCAN relaxation, 128 runs (170 atoms): 150 to 1,060 s each on 16 vCPUs (AMD EPYC, Intel Xeon).", "HSE06 single point, 4 runs (170 atoms): 448 to 1,343 s each on 16 vCPUs (AMD EPYC, Intel Xeon)."]}